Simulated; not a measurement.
{"formula": "Ni2PdPt", "space_group": "Pmmm", "property": "magnetic ground state among collinear orders", "method": {"name": "r²SCAN", "program": "dft", "known_error": "On metals of V to Ni other than oxides and halides in our tests, it told rightly whether a magnet has a net moment or is an antiferromagnet in 82 of 96, made strong magnets' net moments 14% too large on average, and gave moments to 13 of 22 that have no magnetic order. Its competing phases and elements may have used any of our builds. Put on one zero, their energies agreed within 0.13 meV per atom in nine of ten, but about one magnetic run in fifty ended in another state."}, "notes": ["The moments are spins alone, and a site's is that within a sphere whose radius is about 0.4 of its atom's shortest bond.", "The values with spin–orbit coupling rest on a further run, with no atom moved and the spins started along c. All the others leave it out.", "Moments that are too large can reverse the polarisation's sign, as they do in iron.", "In our tests r²SCAN made most magnetic metals' net moments too large, a few by over half. A weak moment can be several times too large, and even a large one may not be real."], "caution": "Some of these results are doubtful; see the notes after them.", "structure": {"cell": {"a": 2.696, "b": 3.568, "c": 5.411}, "sites": [["Ni", "2q", 0, 0, 0.2532], ["Pd", "1f", 0.5, 0.5, 0], ["Pt", "1h", 0.5, 0.5, 0.5]], "relaxed_in": "r²SCAN", "starting_structure": "a calculated one from the Alexandria database"}, "values": {"magnetic_order": "ferromagnetic", "kind_of_order_is_decided_in_this_method": true, "net_moment_μB_per_formula_unit": 2.5, "magnetisation_T": 0.56, "site_moments_μB": {"Ni": 0.96, "Pd": 0.33, "Pt": 0.42}, "spin_polarisation_at_fermi_level_percent": -71, "with_spin_orbit": {"sizes_of_spin_moments_μB": {"Ni": 0.94, "Pd": 0.33, "Pt": 0.41}, "net_spin_moment_μB_per_formula_unit": 2.45}, "without_it_on_the_same_k_points": {"sizes_of_spin_moments_μB": {"Ni": 0.96, "Pd": 0.33, "Pt": 0.42}, "net_spin_moment_μB_per_formula_unit": 2.5}, "list_of_orders_from_another_structure_or_filling": [{"order": "parallel spins", "energy_meV_per_magnetic_atom": 0}, {"order": "spins opposed in all of the Ni–Ni pairs at 2.68 Å, all at 2.74 Å and none at 3.10 Å (no moment on Pt)", "energy_meV_per_magnetic_atom": 26}, {"order": "spins opposed in all of the Ni–Ni pairs at 2.68 Å, all at 2.74 Å and all at 3.10 Å (no moment on Pt)", "energy_meV_per_magnetic_atom": 41}, {"order": "spins opposed in all of the Ni–Ni pairs at 2.68 Å, none at 2.74 Å and none at 3.10 Å (no moment on Pt)", "energy_meV_per_magnetic_atom": 41}]}, "ground_state": {"method": "r²SCAN", "program": "dft", "energy_above_hull_meV_per_atom": 27}, "notes_on_the_results": {"notes": ["By their coarse meshes of k-points, the list's energies can be several meV off.", "The runs in the list of orders had another structure, spin state or filling of the orbitals than the ground state, so their energies don't measure the coupling of its spins.", "The polarisation is averaged over about 0.1 eV, and is negative since it favours the minority spin.", "The crystal's relaxation began in space group P4/mmm with 4 atoms in the primitive cell, and didn't keep that symmetry.", "This is the lowest state found from 16 collinear starts. The list's distances and energies, per Ni, are from rougher runs with fewer k-points, on the structure to which parallel spins first relaxed. With the two compared states relaxed and with the full k-points, the best other state lies 70 meV per Ni higher. The list leaves out further states, from +53 up.", "Parallel spins gain 105 meV per Ni by a distortion that changes the crystal's symmetry, to which an opposed order led, and the comparison allows for that."]}}